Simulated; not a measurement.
{"formula": "VCr2Ir3", "space_group": "Cmmm", "property": "magnetocrystalline anisotropy and orbital moments", "method": {"name": "r²SCAN with spin–orbit coupling, in the projected form, by second variation, summed by tetrahedra", "program": "dft", "known_error": "On 20 ferromagnetic metals in our tests, given their measured structures and orders, it had the measured easy direction for 16 and the anisotropy constant within a factor of two for 10, but another order can reverse its sign. r²SCAN has no unique form for spins that can tilt. On 60 random magnets with small cells, in the DFT code but with smearing, older PAW data and coarser k-meshes, the spin–orbit part in its multicollinear form, which we trust less, differed from the projected form's by a median of 21%, and had the other sign for 6. In the projected form, second variation came within 10% of self-consistent runs for 56 of the 58 of those that had both."}, "notes": ["In the calculated order, spins are opposed in all of the Cr–Cr pairs at 2.71 Å and in none at 3.62 Å. The real crystal's pattern can be another.", "With so heavy an element, second variation can be a third off a self-consistent result.", "The anisotropy is for 0 K, and includes the dipolar energy. We haven't tested the orbital moments against measurements.", "The remaining notes are on the crystal's structure and ground state.", "r²SCAN puts the magnetic metals Cr, Fe and Co too low in energy beside many of their compounds, so one that has been made can seem unstable, most of all where that element is among its competing phases.", "r²SCAN can give a metal moments that are too large, or that the real one lacks, and can choose the wrong order.", "r²SCAN's large moments on Cr made several metals' volumes over 5% too large in our tests."], "structure": {"cell": {"a": 3.857, "b": 11.683, "c": 3.619}, "sites": [["V", "2a", 0, 0, 0], ["Cr", "4i", 0, 0.3316, 0], ["Ir", "2c", 0.5, 0, 0.5], ["Ir", "4j", 0, 0.1656, 0.5]], "relaxed_in": "r²SCAN", "starting_structure": "a calculated one from the Alexandria database"}, "values": {"anisotropy_constant_MJ_per_m3": 10.9, "anisotropy_energy_meV_per_magnetic_atom": 2.8, "easy_axis": "b", "hard_axis": "c", "direction_is_clear_of_the_k_point_error": true, "orbital_moments_μB": {"spins along b": {"Cr": 0.049}, "spins along a": {"Cr": 0.051}}}, "ground_state": {"method": "r²SCAN", "program": "dft", "energy_above_hull_meV_per_atom": 1, "magnetic_order": "antiferromagnetic"}, "notes_on_the_results": {"notes": ["Spin–orbit coupling is added to the collinear state by second variation. In r²SCAN the spin moments within atomic spheres are Cr ±2.53 μB.", "The easiest direction is b. Spins along a cost 2.78 meV per magnetic atom more, and along c, the hardest, 4.50. The barrier between the first two is K = 10.92 MJ/m³, to within about 0.33 from the k-points and how they are summed.", "In meV per magnetic atom, the energy along a less that along b is made of +2.76 from spin–orbit coupling in second variation with smearing, +0.05 from removing the smearing and −0.02 from the dipolar fields between the atoms (without a sample's shape). Half the change in each element's spin–orbit energy is V −0.04, Cr +0.00, Ir +2.89. That splits what two elements cause together equally between them, and would add up to the first part if second order were exact.", "Orbital moments are means over a site's atoms, projected on orthogonalised (Löwdin) atomic orbitals, in second variation, and positive where parallel to the atom's spin.", "The dipolar part is summed over the spin density of the run without spin–orbit coupling. It leaves out each atom's field on itself, taking an atom to be all the points that lie nearest to it.", "In its projected form, r²SCAN sees the spin density only along the direction that is being tested, so a tilt of the spins away from that direction has no exchange field.", "The finest k-mesh has 4,800 points. The directions' energies are summed on it by tetrahedra, which have no smearing but converge more slowly with the k-mesh. The density, the spin and orbital moments and the elements' shares have a Gaussian smearing of 0.1 eV. The PAW data and the cutoff, of 627 eV, are the defaults of the DFT code."]}, "run_times": {"this_property": ["r²SCAN single point (6 atoms, 600 k-points, spin-polarised): 30 s on 4 vCPUs (Intel Xeon).", "NumPy and SciPy, dipolar sum over the spin density: 2 s on 4 vCPUs (Intel Xeon).", "r²SCAN single point with force-theorem magnetic anisotropy, continued from the converged state (6 atoms, 600 k-points, 4,800-point k-mesh for the non-self-consistent bands, spin-polarised): 4.7 min on 4 vCPUs (Intel Xeon).", "Together these used 21 vCPU-minutes."]}}